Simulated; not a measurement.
{"formula": "ZnGeAsP", "space_group": "Cc", "property": "spin–orbit splittings at the band edges", "method": {"name": "r²SCAN with spin–orbit coupling", "program": "dft", "known_error": "In our tests on 11 semiconductors with no atom heavier than tellurium, r²SCAN's split-off energies were typically 5% under the measured ones (in Carrier and Wei, arXiv:cond-mat/0403409), while its gaps are usually too narrow, and its spin splittings have had only one test against measurement (Sakano et al., arXiv:1205.3005)."}, "notes": ["The bands, and so the gap, were made self-consistent with spin–orbit coupling, with no atom moved.", "Coordinates of k are in the reciprocal axes of the conventional cell.", "The remaining notes are on the crystal's structure and ground state.", "The gap in r²SCAN is typically 20 to 30% too narrow, by our tests."], "values": {"r²SCAN_gap_without_the_coupling_eV": 1.15, "r²SCAN_gap_with_the_coupling_eV": 1.12, "valence_top_at": "Γ", "conduction_bottom_at": "zone-boundary point k = (0, 1, 0)", "valence_split_off_energy_eV": 0.19, "valence_spin_splitting_meV": 0, "valence_spin_splitting_coefficient_α_eV_Å": 0.33, "conduction_spin_splitting_meV": 0, "conduction_spin_splitting_coefficient_α_eV_Å": 0.24}, "structure": {"cell": {"a": 7.87, "b": 7.863, "c": 6.72, "beta": 125.5}, "sites": [["Zn", "4a", 0, 0.1345, 0], ["Ge", "4a", 0.0136, 0.3798, 0.5001], ["As", "4a", 0.1341, 0.1245, 0.7501], ["P", "4a", 0.1317, 0.3781, 0.2505]], "relaxed_in": "r²SCAN", "starting_structure": "a calculated one from the Open Quantum Materials Database"}, "ground_state": {"method": "r²SCAN", "program": "dft", "energy_above_hull_meV_per_atom": 3, "magnetic_order": "none"}, "notes_on_the_results": {"notes": ["Without the coupling, the valence edge at Γ has three levels within 117 meV. With it, the second pair of levels there lies 85 meV lower than the first, and the third 248 meV lower. That fits one threefold level which the crystal field has split, with a split-off energy of 188 meV, though the levels' orbitals weren't examined.", "Without the coupling, the conduction edge isn't a threefold level that lies clear of the other bands, so it gets no split-off energy.", "Spins at the valence edge: the band's two branches lie within 1 meV of each other. Near Γ they part by 2αk, with a linear coefficient α of 0.33 eV Å roughly along [2 0 3], 0.16 along [0 1 0], and next to nothing at right angles to both. The spins mix Rashba's pattern with Dresselhaus's. Their component along any one axis makes up at most 82% of their squared length, with each direction of k weighted by its splitting squared. By the same measure, Rashba's pattern makes up 56%.", "Spins at the conduction edge: the band's two branches lie within 1 meV of each other. Near the zone-boundary point k = (0, 1, 0) they part by 2αk, with a linear coefficient α of 0.24 eV Å along [0 1 0] and next to nothing across it. The spins keep mostly to one axis, along [1 0 −2]. Their component along it makes up 99% of their squared length, with each direction of k weighted by its splitting squared. By the same measure, Rashba's pattern makes up 59%."]}, "run_times": {"this_property": ["r²SCAN+SOC single point with band energies (8 atoms, 60 k-points, with a search for the band edges over many further k-points): 30 s on 16 vCPUs (AMD EPYC)."]}}